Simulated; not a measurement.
{"formula": "Y2GeSi", "space_group": "Amm2", "property": "relaxed structure and formation energy", "method": {"name": "r²SCAN", "program": "dft", "known_error": "On alloys and other crystals with few anions or none in our tests, it missed measured formation enthalpies by 0.05 eV per atom and volumes by 1.5% on average. Its competing phases and elements may have used any of our builds. Put on one zero, their energies agreed within 0.13 meV per atom in nine of ten, but about one magnetic run in fifty ended in another state."}, "notes": ["A learned potential took the relaxation's first steps, and DFT finished it. No distortion of lower symmetry was looked for, except any that an order of spins or orbitals brings, so the crystal may be unstable against one.", "The hull is built from a list of measured and predicted phases of these elements, in the same method. Most of those were relaxed by a learned potential and then loosely by DFT, which in a few left the potential's cell as it was.", "In our tests the cohesive energies of 22 transition metals missed by 0.4 eV per atom on average, and a compound carries its elements' errors in proportion.", "The states at the Fermi level are averaged over about 0.1 eV.", "A label such as Y1 counts that element's sites, in the structure's order.", "The formation energy is relative to hcp Y (ferromagnetic in r²SCAN, unlike the real metal; the moments lower that metal by about 40 meV per Y atom), diamond Ge and diamond Si."], "structure": {"cell": {"a": 3.894, "b": 4.289, "c": 10.638}, "sites": [["Y", "2a", 0, 0, 0], ["Y", "2b", 0.5, 0, 0.2794], ["Ge", "2a", 0, 0, 0.7186], ["Si", "2b", 0.5, 0, 0.5584]], "relaxed_in": "r²SCAN", "before_relaxation": {"source": "a calculated one from the Open Quantum Materials Database", "space_group": "Amm2", "cell": {"a": 3.897, "b": 4.301, "c": 10.668}, "sites": [["Y", "2a", 0, 0, 0], ["Y", "2b", 0.5, 0, 0.2786], ["Ge", "2a", 0, 0, 0.7185], ["Si", "2b", 0.5, 0, 0.5572]]}}, "values": {"formation_energy_eV_per_atom": -0.931, "energy_above_hull_meV_per_atom": 7, "cohesive_energy_eV_per_atom": 5.13, "band_gap_eV": 0.0, "states_at_fermi_level_per_eV_per_atom": 0.45, "unenhanced_sommerfeld_coefficient_mJ_per_K2_per_mol_of_atoms": 1.05, "density_g_per_cm3": 5.21, "volume_Å3_per_atom": 22.21, "magnetic_order": "none", "dimensions_of_bonding": 3, "is_polar": true, "nearest_neighbours_Å": {"Ge–Si": 2.59, "Y–Si": 2.96, "Y–Ge": 2.97}, "neighbours": {"Y1": "4 Si at 2.96 Å, 3 Ge (1 at 2.99 and 2 at 3.16 Å) and 6 Y (2 at 3.55 and 4 at 3.73 Å)", "Y2": "4 Ge at 2.97 Å, 3 Si (1 at 2.97 and 2 at 3.18 Å) and 6 Y (2 at 3.55 and 4 at 3.73 Å)", "Ge": "2 Si at 2.59 Å (98° apart) and 7 Y (4 at 2.97, 1 at 2.99 and 2 at 3.16 Å)", "Si": "2 Ge at 2.59 Å (98° apart) and 7 Y (4 at 2.96, 1 at 2.97 and 2 at 3.18 Å)"}, "shortest_distances_of_other_pairs_Å": {"Ge–Ge": 3.89, "Si–Si": 3.89}, "lowest_mixture_of_other_formulas": [{"formula": "YGe", "space_group": "Cmcm", "share_of_atoms": 0.5, "formation_energy_eV_per_atom": -0.977, "structure_is_from": "the Materials Project"}, {"formula": "YSi", "space_group": "Cmcm", "share_of_atoms": 0.5, "formation_energy_eV_per_atom": -0.9, "structure_is_from": "the Materials Project"}], "energy_above_that_mixture_meV_per_atom": 7}, "notes_on_the_results": {"notes": ["Another structure of this formula, one built by analogy with a form of Ce₂GeSi, in space group Pmc2_1, is level with the crystal, and has nearly the same volume.", "The relaxed crystal is itself among the listed phases, one built by analogy with a form of Tb₂GeSi.", "No lower state came from starting with parallel or opposed spins."]}, "run_times": {"relaxation_and_ground_state": ["The learned potential PET-MAD, first guess at the structure, which DFT may not use (4 atoms): 11 s on 4 vCPUs (AMD EPYC).", "r²SCAN single point, 9 runs: from 7 s (4 atoms, 420 k-points, light settings) to 23 s (8 atoms, 210 k-points, spin-polarised, light settings) on 4 vCPUs (AMD EPYC), summing to 2.3 min.", "r²SCAN single point, 2 runs (8 atoms, 256 k-points, spin-polarised, light settings): 8 to 11 s each on 16 vCPUs (AMD EPYC).", "r²SCAN relaxation (4 atoms, 448 k-points, 5 steps): 21 s on 4 vCPUs (AMD EPYC).", "r²SCAN relaxation (4 atoms, 2,304 k-points, 5 steps): 15 s on 16 vCPUs (AMD EPYC).", "r²SCAN single point with band energies (4 atoms, 480 k-points, bands at 401 k-points): 12 s on 4 vCPUs (AMD EPYC).", "Together these used 21 vCPU-minutes."]}}